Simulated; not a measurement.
{"formula": "SrLaPdAg", "space_group": "Amm2", "property": "electric field gradients and quadrupole couplings", "method": {"name": "r²SCAN", "program": "our DFT code", "known_error": "In our tests on 74 crystals, 83 quadrupole couplings of various elements lay typically 10% from the measured ones, and within 25% four times in five, though small ones can be far off."}, "notes": ["The gradients are for atoms at rest. Vzz is the tensor's principal value of largest size. A coupling is the size of eQVzz/h, for the isotope's tabulated quadrupole moment Q (Stone, IAEA, INDC(NDS)-0833, 2021).", "The gradient at Pd is what is left of large parts that cancel. In our repeats of gradients over 0.3 × 10²¹ V/m² that passed our other checks, our DFT code's and VASP's sizes differed by over a quarter at 3 of 36 sites of Pd and 12 of 55 of Pt."], "caution": "Some of these results are doubtful; see the notes after them.", "values": {"sites": {"Sr": {"Vzz_1e21_V_per_m2": 1.92, "asymmetry": 0.61, "isotope": "87Sr", "quadrupole_coupling_size_MHz": 14.1, "highest_NQR_line_MHz": 2.28}, "La": {"Vzz_1e21_V_per_m2": 5.1, "asymmetry": 0.46, "Vzz_axis": "along c", "isotope": "139La", "quadrupole_coupling_size_MHz": 25.4, "highest_NQR_line_MHz": 5.32}, "Pd": {"Vzz_1e21_V_per_m2": 7.28, "asymmetry": 0.86, "isotope": "105Pd", "quadrupole_coupling_size_MHz": 116, "highest_NQR_line_MHz": 31.4}, "Ag": {"Vzz_1e21_V_per_m2": 6.08, "asymmetry": 0.25}}}, "structure": {"cell": {"a": 4.522, "b": 4.16, "c": 11.955}, "sites": [["Sr", "2a", 0, 0, 0], ["La", "2b", 0.5, 0, 0.2754], ["Pd", "2a", 0, 0, 0.7283], ["Ag", "2b", 0.5, 0, 0.5712]], "relaxed_in": "r²SCAN", "starting_structure": "a calculated one from the Alexandria database"}, "ground_state": {"method": "r²SCAN", "program": "our DFT code", "energy_above_hull_meV_per_atom": 75, "magnetic_order": "none"}, "notes_on_the_results": {"notes": ["At Sr, Pd and Ag, a coarser mesh of k-points may change the gradient by up to a quarter, or by 0.04 × 10²¹ V/m² where it is small.", "Where the asymmetry is near 1, Vzz's sign and axis say little."]}, "run_times": {"this_property": ["Our DFT code, r²SCAN single point with electric field gradients, 2 runs (4 atoms): 37 s (3,600 k-points) and 42 s (9,408 k-points) on 16 vCPUs."]}}